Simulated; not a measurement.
{"formula": "BaCu5Ga7", "space_group": "Imm2", "property": "Bader charges", "method": {"name": "r²SCAN, with Bader's analysis of the density", "program": "our DFT code", "known_error": "In our tests on over 100 crystals, our DFT code's and VASP's mean charges of an element differed by 0.01 e in the median, and by about 0.3 e at most, in perchlorates, where our DFT code's match a calculation with all the electrons."}, "notes": ["Sites are numbered by element in the order of the structure's list, and are given only where an element's atoms differ by 0.05 e or more.", "A Bader charge is not an oxidation state: in a salt it's usually smaller, and in an alloy it also counts how the atoms share the space.", "Our own script averages the atoms' charges, and gives any maximum of the density on a bond between two like atoms of a non-metal or metalloid to those atoms.", "Electrons between the atoms, as in an electride, count as an atom's unless the density has a maximum there."], "structure": {"cell": {"a": 5.172, "b": 8.993, "c": 8.902}, "sites": [["Ba", "2a", 0, 0, 0], ["Cu", "2b", 0, 0.5, 0.2615], ["Cu", "8e", 0.2482, 0.2495, 0.7486], ["Ga", "2a", 0, 0, 0.3537], ["Ga", "2a", 0, 0, 0.6489], ["Ga", "2b", 0, 0.5, 0.7426], ["Ga", "4d", 0, 0.274, 0.4925], ["Ga", "4d", 0, 0.3523, 0.012]], "relaxed_in": "r²SCAN", "starting_structure": "a calculated one from the Alexandria database"}, "values": {"mean_charges_e": {"Ba": 1.07, "Cu": -0.17, "Ga": -0.03}, "charges_of_unlike_sites_e": {"Ga1": -0.06, "Ga2": 0.0, "Ga3": -0.06, "Ga4": -0.05, "Ga5": 0.02}, "mean_basin_volumes_Å3": {"Ba": 22.7, "Cu": 13.9, "Ga": 16.4}}, "ground_state": {"method": "r²SCAN", "program": "our DFT code", "energy_above_hull_meV_per_atom": 116, "magnetic_order": "none"}, "run_times": {"this_property": ["Our DFT code, r²SCAN single point with Bader charges (13 atoms, 500 k-points): 56 s on 16 vCPUs (Intel Xeon)."]}}